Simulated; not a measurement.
{"formula": "Fe3Pd4Cu", "space_group": "P4/mmm", "property": "plasma frequency and Fermi velocity", "method": {"name": "r²SCAN", "program": "The DFT code and BoltzTraP2 26.3.1", "known_error": "In our tests on 28 metals, its plasma frequencies missed the measured ones by 13% in the median and were mostly too high, most of all in the magnets Fe and FeSn, at 1.7 and 2.6 times the measured."}, "notes": ["BoltzTraP2 interpolated the bands from 480 irreducible k-points. The sums over the Fermi surface are at 300 K, without spin–orbit coupling. The plasma frequency is Drude's, unscreened. All electrons are taken to have one mean free path λ, which isn't calculated. Correlations that make electrons heavier are left out.", "These are the figures of the magnetic order that is given, and can change much with that order.", "The remaining notes are on the crystal's structure and ground state.", "r²SCAN puts the magnetic metals Cr, Fe and Co too low in energy beside many of their compounds, so one that has been made can seem unstable, most of all where that element is among its competing phases.", "r²SCAN can give a metal moments that are too large, or that the real one lacks, and can choose the wrong order."], "values": {"plasma_frequency_eV": 6.36, "rms_fermi_velocity_1e5_m_per_s": 5.98, "resistivity_times_mean_free_path_1e-16_ohm_m2": 8.89, "lowest_plasma_frequency_eV": 5.97, "highest_plasma_frequency_eV": 6.54, "resistivity_times_mean_free_path_along_best_axis_1e-16_ohm_m2": 7.5, "resistivity_times_mean_free_path_along_worst_axis_1e-16_ohm_m2": 14.1, "spin_polarisation_of_current_percent": 48}, "structure": {"cell": {"a": 2.73, "c": 14.589}, "sites": [["Fe", "1a", 0, 0, 0], ["Fe", "2g", 0, 0, 0.2535], ["Pd", "2h", 0.5, 0.5, 0.1265], ["Pd", "2h", 0.5, 0.5, 0.3772], ["Cu", "1b", 0, 0, 0.5]], "relaxed_in": "r²SCAN", "starting_structure": "a calculated one, made by putting other elements into a structure from the Materials Project or the Crystallography Open Database and relaxing it with the learned potential PET-OMat"}, "ground_state": {"method": "r²SCAN", "program": "dft", "energy_above_hull_meV_per_atom": 22, "magnetic_order": "ferromagnetic"}, "notes_on_the_results": {"notes": ["The plasma frequency is 6.54 eV in the ab plane and 5.97 along c, with a root mean square of 6.36.", "The resistivity times λ is 7.50 × 10⁻¹⁶ Ω m² in the ab plane and 14.1 along c, with a harmonic mean of 8.89.", "The mean plasma frequency is 5.47 eV for the majority spin and 3.25 eV for the minority spin, which add in squares. In these sums the two spins have 0.12 and 0.46 states per eV and atom, with root-mean-square velocities of 11.2 and 3.43 × 10⁵ m/s. With one relaxation time, the current's spin polarisation is 48%, in favour of the majority spin."]}, "run_times": {"this_property": ["r²SCAN single point with band energies, 6 runs (8 atoms, 784 k-points, spin-polarised): from 15 s (bands at 84 k-points) to 37 s (bands at 320 k-points) on 16 vCPUs (AMD EPYC), summing to 2.4 min.", "BoltzTraP2, band interpolation and Boltzmann transport, 3 runs (8 atoms): from 31 s (22 bands, 200 irreducible k-points) to 33 s (22 bands, 480 irreducible k-points) on 4 vCPUs (AMD EPYC), summing to 96 s.", "Together these used 45 vCPU-minutes."]}}